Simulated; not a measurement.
{"material": "amorphous SiO₂/largely crystalline HfO₂ with an oxide layer of 75% Ca and 25% Na", "family": "dipole layers between amorphous silica and largely crystalline hafnia", "design": {"dopant": "Ca", "codopant": "Na", "share": 25}, "added_cations_1e14_per_cm2": {"Ca": 5.44, "Na": 1.81}, "method": "Learned potentials made this structure. NEP89 quenched the two films, and PET-MAD relaxed them, and then, with every mass set to 25 u, melted the middle of the stack at 5000 K, held it at 3200 K for 4.5 ps, cooled it to 1400 K in 9 ps and then to 100 K, and relaxed it. r²SCAN at 500 eV (PAW, Γ point, dipole correction) then relaxed it for up to 12 steps, towards 0.12 eV/Å. Atoms tagged 0 stayed where the potentials put them, and those tagged 2 moved as one body. The undoped stacks' and crystalline oxides' values were calculated beforehand in the DFT code, with the same PAW files. A threshold shift is the vacuum step of a blank, which is the same stack with a layer of HfO₂, less this stack's.", "check_against_measurements": "This method missed its check: for six elements, differences between mean shifts were 0.32 V off, where 0.25 was allowed and predicting no change gives 0.44. That supports a large change's direction, and not its size. The other quantities are unchecked. No measured shift was compared for Ca. No measured shift was compared for Na.", "limits": "There is no silicon channel, gate metal or fixed charge, and the layer was put at the interface by hand. The potentials have no explicit long-range electrostatics. PET-MAD's energies favour large dipoles more than r²SCAN's do, so it probably exaggerates differences between layers. The slab's free faces can set its gap. The melt's height is fixed by an assumed volume for each oxide, which the added thickness mostly repeats.", "note": "This is one small glass. Its step scatters from glass to glass by 0.6 to 1.2 V, depending on the layer, so only the mean of many is a prediction. A state's shares are as the DFT code divides it among the atoms, and another division would give other shares.", "zero_of_the_shifts": "The blank only adds HfO₂ to HfO₂, which should shift nothing, yet its vacuum step lies 0.26 ± 0.05 V from that of the stack with no layer, for an unknown cause. So the zero of these shifts is unsure by about that much, and those from the blank were mostly more negative than the measured ones.", "threshold_shift_of_all_cells_V": {"mean": -1.138, "standard_error": 0.086, "cells": 128, "mean_from_the_stack_with_no_layer": -0.874}, "r2SCAN": {"vacuum_step_hafnia_less_silica_eV": 1.623, "slab_gap_eV": 2.358, "highest_filled_state_shares": {"O": 0.94, "Si": 0.0, "Hf": 0.03, "Ca": 0.02, "Na": 0.0}, "lowest_empty_state_shares": {"O": 0.65, "Si": 0.3, "Hf": 0.0, "Ca": 0.0, "Na": 0.04}, "threshold_shift_V": -3.627, "largest_force_left_eV_per_angstrom": 0.109, "dopants": {"Ca": {"effective_coordination_number": 4.73, "oxygen_bond_angstrom": 2.301, "share_of_its_oxygens_on_Si": 0.57, "share_of_its_oxygens_on_Hf": 0.65}, "Na": {"effective_coordination_number": 5.89, "oxygen_bond_angstrom": 2.512, "share_of_its_oxygens_on_Si": 1.0, "share_of_its_oxygens_on_Hf": 0.0}}, "Si_O_Si_bridges": 43, "oxygens_on_one_Si": 11, "O_O_bonds": 0}, "structure_from_the_learned_potentials": {"cell_angstrom": [10.5, 10.5, 29.0], "elements": "O O Si O Si Si Si O O O O Si O O O O O O O Si O Si O Si O Si Si O O Si O Si O O O O O Si O O Si O Si Si O O Si O O O O Si Si O O O Si O Si O O O O O O O O Si O Si Si O Hf O O Hf O Hf O O Hf O Hf O O O O O Hf Hf O O Hf O O O O Hf O O Hf O O O O O O O Hf Hf O O O O Hf O Hf O Hf Hf O O Hf Hf Hf O O Hf O O Hf O Hf O O O O Hf O Hf O O O O O Ca Ca Na Ca O Ca Na O Ca Ca O O O O", "tags": "011100011011011010010101011011011011110001000101111110110001100010011101221111111222212112211211212112111122122121222221122211212222211122112121111111111111111", "positions_angstrom": [[1.367, 3.552, 9.206], [10.496, 5.664, 10.619], [6.935, 4.802, 9.695], [3.785, 5.575, 13.181], [2.68, 0.043, 7.411], [1.785, 3.06, 7.71], [7.221, 2.867, 6.095], [4.125, 0.262, 12.49], [8.416, 7.66, 10.436], [1.906, 1.447, 7.643], [6.725, 9.419, 11.791], [3.435, 9.276, 12.208], [5.672, 4.278, 8.798], [7.683, 8.365, 15.32], [4.005, 8.302, 13.403], [3.459, 10.0, 8.757], [0.027, 3.235, 11.6], [0.466, 3.497, 6.785], [2.461, 7.602, 8.737], [10.13, 1.83, 12.371], [6.526, 1.433, 5.694], [7.905, 7.554, 16.68], [8.234, 2.994, 7.447], [7.849, 9.188, 10.723], [9.153, 5.465, 6.717], [4.569, 6.768, 13.927], [7.262, 2.857, 11.852], [6.089, 9.77, 6.928], [9.181, 10.043, 10.935], [4.814, 1.717, 12.961], [8.081, 5.749, 9.036], [0.338, 9.58, 11.174], [8.477, 1.862, 12.192], [5.876, 3.805, 6.308], [9.022, 3.286, 15.44], [10.417, 8.063, 11.94], [6.392, 5.652, 10.962], [0.899, 4.254, 10.672], [10.291, 7.312, 8.03], [7.688, 7.738, 7.506], [4.943, 3.433, 7.619], [8.965, 0.742, 16.165], [8.811, 6.591, 7.838], [9.366, 3.856, 6.565], [3.839, 0.305, 6.264], [4.059, 8.619, 10.846], [5.399, 0.698, 6.66], [2.313, 4.5, 11.392], [8.845, 6.214, 16.536], [6.133, 6.618, 13.397], [1.889, 9.351, 11.902], [9.542, 6.85, 11.331], [7.033, 5.682, 12.468], [5.242, 8.067, 8.718], [7.074, 4.089, 12.92], [1.656, 4.174, 14.002], [3.756, 8.474, 9.289], [8.5, 3.417, 5.176], [6.584, 8.789, 8.095], [5.753, 1.543, 14.222], [8.628, 6.104, 12.488], [1.533, 9.385, 7.115], [3.312, 3.668, 7.408], [7.314, 9.8, 9.144], [5.83, 2.09, 11.671], [0.505, 9.265, 9.508], [5.182, 1.82, 7.85], [9.904, 1.958, 15.532], [3.718, 2.905, 13.06], [2.814, 4.292, 12.939], [1.046, 8.33, 8.294], [0.507, 0.746, 11.566], [8.447, 9.686, 22.29], [4.949, 0.622, 23.817], [4.941, 6.982, 19.49], [1.574, 0.53, 17.644], [10.334, 10.354, 18.498], [5.164, 5.319, 18.077], [8.346, 9.598, 20.122], [4.968, 9.455, 20.222], [10.29, 2.895, 19.747], [10.194, 5.554, 22.008], [1.442, 4.435, 22.294], [3.197, 0.298, 22.006], [3.195, 5.545, 21.999], [0.78, 2.03, 16.409], [10.197, 0.303, 21.998], [6.684, 1.648, 17.747], [1.486, 5.5, 18.332], [6.697, 7.021, 23.39], [1.445, 0.62, 23.818], [10.48, 6.718, 18.881], [4.941, 0.396, 17.89], [1.442, 3.062, 23.768], [3.26, 4.404, 18.303], [10.174, 4.188, 18.242], [4.942, 3.064, 23.772], [8.665, 5.551, 18.614], [3.194, 3.02, 21.812], [6.568, 9.627, 18.215], [6.715, 2.839, 19.612], [8.444, 5.874, 23.824], [3.193, 9.799, 18.296], [1.458, 4.262, 20.186], [1.417, 9.074, 20.209], [1.466, 1.782, 19.464], [10.195, 8.277, 21.811], [6.696, 8.275, 21.807], [6.583, 8.169, 19.642], [10.196, 7.024, 23.396], [4.946, 5.872, 23.813], [2.657, 7.129, 18.266], [10.197, 3.027, 21.81], [8.496, 4.203, 20.227], [3.197, 7.019, 23.387], [3.196, 8.271, 21.803], [10.197, 1.77, 23.392], [6.698, 0.302, 22.0], [6.697, 1.768, 23.396], [3.279, 2.844, 19.587], [8.575, 1.769, 19.468], [8.447, 0.62, 23.818], [1.446, 9.685, 22.289], [3.196, 1.768, 23.396], [10.032, 8.524, 19.597], [5.092, 4.217, 20.016], [8.445, 8.316, 23.764], [3.299, 8.344, 19.711], [4.945, 8.313, 23.761], [8.448, 3.062, 23.766], [4.945, 4.43, 22.293], [6.697, 5.55, 22.002], [8.446, 4.437, 22.296], [1.384, 9.718, 16.165], [4.976, 1.706, 19.702], [8.26, 7.032, 19.9], [1.448, 8.314, 23.762], [4.947, 9.684, 22.29], [3.329, 1.804, 17.646], [8.289, 0.221, 18.146], [1.448, 5.873, 23.82], [10.337, 1.541, 13.961], [6.691, 3.023, 21.815], [8.876, 8.61, 17.56], [6.972, 4.336, 18.211], [6.079, 9.649, 14.313], [3.203, 8.446, 16.339], [8.914, 1.335, 9.424], [2.879, 3.573, 16.042], [4.801, 10.125, 16.12], [9.886, 9.296, 15.487], [5.389, 0.276, 10.383], [1.454, 5.325, 16.436], [10.302, 5.059, 15.096], [6.747, 3.016, 15.85], [4.492, 6.889, 15.484], [5.031, 4.297, 16.406], [7.625, 3.456, 10.351], [6.75, 6.952, 17.705]]}, "structure_after_r2SCAN": {"cell_angstrom": [10.5, 10.5, 29.0], "elements": "O O Si O Si Si Si O O O O Si O O O O O O O Si O Si O Si O Si Si O O Si O Si O O O O O Si O O Si O Si Si O O Si O O O O Si Si O O O Si O Si O O O O O O O O Si O Si Si O Hf O O Hf O Hf O O Hf O Hf O O O O O Hf Hf O O Hf O O O O Hf O O Hf O O O O O O O Hf Hf O O O O Hf O Hf O Hf Hf O O Hf Hf Hf O O Hf O O Hf O Hf O O O O Hf O Hf O O O O O Ca Ca Na Ca O Ca Na O Ca Ca O O O O", "tags": "011100011011011010010101011011011011110001000101111110110001100010011101221111111222212112211211212112111122122121222221122211212222211122112121111111111111111", "positions_angstrom": [[1.367, 3.552, 9.206], [10.488, 5.715, 10.494], [6.93, 4.821, 9.686], [3.758, 5.655, 13.186], [2.68, 0.043, 7.411], [1.785, 3.06, 7.71], [7.221, 2.867, 6.095], [4.146, 0.313, 12.394], [8.429, 7.686, 10.38], [1.906, 1.447, 7.643], [6.616, 9.401, 11.695], [3.4, 9.335, 12.238], [5.672, 4.278, 8.798], [7.855, 8.622, 14.773], [3.983, 8.33, 13.414], [3.459, 10.0, 8.757], [0.067, 3.34, 11.506], [0.466, 3.497, 6.785], [2.461, 7.602, 8.737], [10.203, 1.882, 12.142], [6.526, 1.433, 5.694], [8.094, 7.841, 16.15], [8.234, 2.994, 7.447], [7.823, 9.176, 10.733], [9.153, 5.465, 6.717], [4.612, 6.791, 13.944], [7.287, 2.853, 11.752], [6.089, 9.77, 6.928], [9.157, 9.966, 11.133], [4.86, 1.798, 12.754], [8.081, 5.749, 9.036], [0.345, 9.606, 11.149], [8.539, 1.884, 12.012], [5.876, 3.805, 6.308], [9.135, 3.464, 14.794], [10.512, 8.018, 11.854], [6.368, 5.69, 10.928], [0.932, 4.354, 10.6], [10.291, 7.312, 8.03], [7.688, 7.738, 7.506], [4.943, 3.433, 7.619], [8.979, 1.032, 15.752], [8.811, 6.591, 7.838], [9.366, 3.856, 6.565], [3.839, 0.305, 6.264], [3.925, 8.62, 10.857], [5.399, 0.698, 6.66], [2.38, 4.713, 11.205], [8.976, 6.48, 15.973], [6.15, 6.6, 13.38], [1.826, 9.531, 12.04], [9.556, 6.866, 11.26], [7.038, 5.681, 12.424], [5.242, 8.067, 8.718], [7.06, 4.08, 12.816], [1.637, 4.107, 13.674], [3.756, 8.474, 9.289], [8.5, 3.417, 5.176], [6.584, 8.789, 8.095], [5.893, 1.691, 13.936], [8.637, 6.105, 12.397], [1.533, 9.385, 7.115], [3.312, 3.668, 7.408], [7.314, 9.8, 9.144], [5.871, 2.088, 11.434], [0.505, 9.265, 9.508], [5.182, 1.82, 7.85], [9.99, 2.168, 15.132], [3.797, 3.008, 12.746], [2.861, 4.373, 12.736], [1.046, 8.33, 8.294], [0.472, 0.852, 11.147], [8.496, 10.033, 21.733], [4.998, 0.969, 23.26], [4.987, 7.314, 18.808], [1.63, 0.81, 17.25], [10.383, 10.676, 18.049], [5.204, 5.662, 17.308], [8.389, 9.9, 19.574], [5.028, 9.804, 19.597], [10.342, 3.225, 19.199], [10.244, 5.901, 21.452], [1.492, 4.782, 21.737], [3.246, 0.645, 21.448], [3.244, 5.892, 21.442], [0.817, 2.331, 16.04], [10.246, 0.65, 21.44], [6.704, 1.904, 17.33], [1.518, 5.806, 17.768], [6.746, 7.368, 22.834], [1.494, 0.967, 23.261], [10.5, 6.994, 18.355], [4.998, 0.613, 17.583], [1.491, 3.409, 23.211], [3.334, 4.747, 17.715], [10.218, 4.494, 17.651], [4.991, 3.411, 23.215], [8.695, 5.867, 18.084], [3.244, 3.367, 21.255], [6.672, 9.865, 17.636], [6.741, 3.2, 19.083], [8.493, 6.221, 23.267], [3.194, 10.076, 17.825], [1.516, 4.615, 19.613], [1.467, 9.385, 19.67], [1.516, 2.128, 18.981], [10.244, 8.624, 21.254], [6.745, 8.622, 21.25], [6.647, 8.444, 19.091], [10.246, 7.371, 22.839], [4.995, 6.219, 23.256], [2.589, 7.469, 17.781], [10.246, 3.374, 21.253], [8.527, 4.545, 19.658], [3.246, 7.366, 22.83], [3.245, 8.618, 21.246], [10.247, 2.117, 22.835], [6.747, 0.65, 21.443], [6.746, 2.115, 22.838], [3.356, 3.212, 19.07], [8.638, 2.117, 18.953], [8.496, 0.968, 23.261], [1.495, 10.032, 21.732], [3.246, 2.116, 22.839], [10.098, 8.803, 19.079], [5.136, 4.552, 19.456], [8.495, 8.663, 23.207], [3.341, 8.614, 19.193], [4.994, 8.66, 23.204], [8.497, 3.409, 23.209], [4.995, 4.778, 21.736], [6.746, 5.897, 21.445], [8.496, 4.784, 21.739], [1.423, 10.055, 15.709], [5.018, 2.037, 19.254], [8.314, 7.338, 19.396], [1.497, 8.661, 23.205], [4.996, 10.032, 21.732], [3.4, 2.074, 17.219], [8.349, 0.515, 17.713], [1.497, 6.22, 23.262], [10.485, 1.458, 13.669], [6.74, 3.37, 21.258], [9.027, 8.904, 17.022], [7.002, 4.636, 17.588], [6.144, 9.866, 14.13], [3.173, 8.743, 15.922], [9.035, 1.292, 9.51], [2.912, 3.73, 15.666], [4.783, 10.342, 15.767], [9.983, 9.65, 14.914], [5.356, 0.255, 10.297], [1.603, 5.692, 15.855], [10.376, 5.282, 14.672], [6.884, 3.217, 15.466], [4.598, 6.994, 15.515], [5.087, 4.446, 15.756], [7.674, 3.506, 10.286], [6.941, 7.231, 17.162]]}, "run_times": ["melt and quench of 2 cells with the learned potential PET-MAD, 64 runs (159 atoms): 2,047 to 5,089 s each on 4 vCPUs (AMD EPYC, Intel Xeon).", "r²SCAN relaxation, 128 runs (159 atoms): 94 to 1,174 s each on 16 vCPUs (AMD EPYC, Intel Xeon).", "HSE06 single point, 4 runs (159 atoms): 416 to 817 s each on 16 vCPUs (AMD EPYC, Intel Xeon)."]}